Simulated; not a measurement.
{"formula": "FeTa2O6", "space_group": "P4_2/mnm", "property": "infrared spectrum", "method": {"name": "r²SCAN+U (U = 2.5 eV on Fe), from the harmonic vibrations at Γ and the Born charges, with those charges from Berry phases, and with the electronic permittivity in HSE06", "program": "dft", "known_error": "In our tests of r²SCAN on 200 measured infrared and Raman lines of 41 crystals, half of the frequencies were within 1.6% and nine in ten within 7%, soft ones worst, but no intensity was compared with a measurement; none of those tests was on a magnet."}, "notes": ["By symmetry, the optical modes are 4A1g + 2B1g + 4B2g + 6Eg, seen in Raman spectra alone; 4A2u + 8Eu, seen in infrared spectra alone; and A1u + 2A2g + 5B1u + B2u, seen in neither.", "The magnetic order has less symmetry than the atoms, and the modes are averaged over its domains, so any splitting that it causes is left out.", "The lines are at their harmonic, transverse frequencies. Stability away from Γ wasn't calculated. Intensities are areas, averaged over directions and for a mole of the formula as it's written. A relative one has the largest as 100, and is null where symmetry forbids the line. Brackets give the direction of the field that is absorbed. Only the main shares of the kinetic energy are given. A line with no motion named may still stretch bonds.", "The values leave out spin–orbit coupling.", "The remaining notes are on the crystal's structure and ground state.", "In our tests on oxides, the gap in r²SCAN with a U missed measured ones by 0.5 eV on average, and was about as often too wide as too narrow.", "r²SCAN+U can choose the wrong magnetic order, or give one to a crystal that really has none."], "caution": "Some of these results are doubtful; see the notes after them.", "values": {"infrared_active_lines": 12, "strongest_line_cm-1": 213, "its_intensity_km_per_mol": 4119, "total_intensity_km_per_mol": 13723, "highest_polar_longitudinal_frequency_cm-1": 876, "lines": [{"frequency_cm-1": 36, "symmetry": "Eg", "relative_intensity": null, "raman_active": true, "kinetic_energy": "Ta 99%"}, {"frequency_cm-1": 116, "symmetry": "B1u", "relative_intensity": null, "raman_active": false, "kinetic_energy": "Ta 74%, Fe 20%"}, {"frequency_cm-1": 125, "symmetry": "Eu (⊥ c)", "relative_intensity": 3, "raman_active": false, "kinetic_energy": "Fe 60%, Ta 32%"}, {"frequency_cm-1": 127, "symmetry": "B1g", "relative_intensity": null, "raman_active": true, "kinetic_energy": "O 100%"}, {"frequency_cm-1": 173, "symmetry": "Eg", "relative_intensity": null, "raman_active": true, "kinetic_energy": "O 56%, Ta 44%"}, {"frequency_cm-1": 178, "symmetry": "A1u", "relative_intensity": null, "raman_active": false, "kinetic_energy": "O 100%"}, {"frequency_cm-1": 193, "symmetry": "Eu (⊥ c)", "relative_intensity": 0, "raman_active": false, "kinetic_energy": "Fe 88%"}, {"frequency_cm-1": 204, "symmetry": "B2g", "relative_intensity": null, "raman_active": true, "kinetic_energy": "Ta 85%"}, {"frequency_cm-1": 213, "symmetry": "Eu (⊥ c)", "relative_intensity": 100, "raman_active": false, "kinetic_energy": "O 73%, Ta 26%"}, {"frequency_cm-1": 216, "symmetry": "Eg", "relative_intensity": null, "raman_active": true, "kinetic_energy": "Ta 50%, O 50%"}, {"frequency_cm-1": 224, "symmetry": "A2u (∥ c)", "relative_intensity": 1, "raman_active": false, "kinetic_energy": "Fe 82%, Ta 17%"}, {"frequency_cm-1": 226, "symmetry": "A2g", "relative_intensity": null, "raman_active": false, "kinetic_energy": "O 100%"}, {"frequency_cm-1": 230, "symmetry": "B1u", "relative_intensity": null, "raman_active": false, "kinetic_energy": "Fe 76%, Ta 19%"}, {"frequency_cm-1": 234, "symmetry": "A1g", "relative_intensity": null, "raman_active": true, "kinetic_energy": "Ta 98%"}, {"frequency_cm-1": 244, "symmetry": "Eu (⊥ c)", "relative_intensity": 1, "raman_active": false, "kinetic_energy": "Ta 45%, Fe 39%, O 17%"}, {"frequency_cm-1": 281, "symmetry": "A2u (∥ c)", "relative_intensity": 94, "raman_active": false, "kinetic_energy": "O 80%", "motion": "stretches Ta–O and Fe–O"}, {"frequency_cm-1": 302, "symmetry": "Eu (⊥ c)", "relative_intensity": 0, "raman_active": false, "kinetic_energy": "O 100%"}, {"frequency_cm-1": 308, "symmetry": "B1g", "relative_intensity": null, "raman_active": true, "kinetic_energy": "O 100%"}, {"frequency_cm-1": 402, "symmetry": "Eg", "relative_intensity": null, "raman_active": true, "kinetic_energy": "O 94%", "motion": "stretches Fe–O"}, {"frequency_cm-1": 407, "symmetry": "B2u", "relative_intensity": null, "raman_active": false, "kinetic_energy": "O 100%"}, {"frequency_cm-1": 411, "symmetry": "B1u", "relative_intensity": null, "raman_active": false, "kinetic_energy": "O 95%", "motion": "stretches Fe–O"}, {"frequency_cm-1": 423, "symmetry": "Eu (⊥ c)", "relative_intensity": 2, "raman_active": false, "kinetic_energy": "O 92%", "motion": "stretches Fe–O"}, {"frequency_cm-1": 431, "symmetry": "A2g", "relative_intensity": null, "raman_active": false, "kinetic_energy": "O 100%"}, {"frequency_cm-1": 449, "symmetry": "Eg", "relative_intensity": null, "raman_active": true, "kinetic_energy": "O 100%", "motion": "stretches Ta–O"}, {"frequency_cm-1": 455, "symmetry": "A1g", "relative_intensity": null, "raman_active": true, "kinetic_energy": "O 98%", "motion": "stretches Fe–O"}, {"frequency_cm-1": 489, "symmetry": "Eu (⊥ c)", "relative_intensity": 56, "raman_active": false, "kinetic_energy": "O 93%", "motion": "stretches Ta–O and Fe–O"}, {"frequency_cm-1": 509, "symmetry": "B2g", "relative_intensity": null, "raman_active": true, "kinetic_energy": "O 93%", "motion": "stretches Fe–O"}, {"frequency_cm-1": 537, "symmetry": "A2u (∥ c)", "relative_intensity": 8, "raman_active": false, "kinetic_energy": "O 100%", "motion": "stretches Ta–O"}, {"frequency_cm-1": 573, "symmetry": "Eu (⊥ c)", "relative_intensity": 66, "raman_active": false, "kinetic_energy": "O 99%", "motion": "stretches Ta–O"}, {"frequency_cm-1": 577, "symmetry": "Eg", "relative_intensity": null, "raman_active": true, "kinetic_energy": "O 100%", "motion": "stretches Ta–O"}, {"frequency_cm-1": 622, "symmetry": "B1u", "relative_intensity": null, "raman_active": false, "kinetic_energy": "O 100%", "motion": "stretches Ta–O"}, {"frequency_cm-1": 634, "symmetry": "A1g", "relative_intensity": null, "raman_active": true, "kinetic_energy": "O 100%", "motion": "stretches Ta–O"}, {"frequency_cm-1": 664, "symmetry": "B2g", "relative_intensity": null, "raman_active": true, "kinetic_energy": "O 94%", "motion": "stretches Ta–O and Fe–O"}, {"frequency_cm-1": 665, "symmetry": "A1g", "relative_intensity": null, "raman_active": true, "kinetic_energy": "O 100%", "motion": "stretches Fe–O and Ta–O"}, {"frequency_cm-1": 683, "symmetry": "B1u", "relative_intensity": null, "raman_active": false, "kinetic_energy": "O 95%", "motion": "stretches Ta–O"}, {"frequency_cm-1": 867, "symmetry": "A2u (∥ c)", "relative_intensity": 2, "raman_active": false, "kinetic_energy": "O 100%", "motion": "stretches Ta–O"}, {"frequency_cm-1": 890, "symmetry": "B2g", "relative_intensity": null, "raman_active": true, "kinetic_energy": "O 99%", "motion": "stretches Ta–O"}]}, "structure": {"cell": {"a": 4.77, "c": 9.203}, "sites": [["Fe", "2a", 0, 0, 0], ["Ta", "4e", 0, 0, 0.3307], ["O", "4f", 0.3116, 0.3116, 0], ["O", "8j", 0.2932, 0.2932, 0.32]], "relaxed_in": "r²SCAN+U (U = 2.5 eV on Fe)", "starting_structure": "a measured one from the Crystallography Open Database"}, "ground_state": {"method": "r²SCAN+U", "program": "dft", "energy_above_hull_meV_per_atom": 0, "magnetic_order": "antiferromagnetic"}, "notes_on_the_results": {"notes": ["The field's k-mesh was a little too coarse. So HSE06's response is corrected by half of the change that PBEsol+U shows from that mesh to a converged one, since HSE06's electronic permittivity changed by about that share in our tests. Uncorrected, the mean electronic permittivity is 4.81. In our tests HSE06's electronic permittivity was 5% below the measured one in MnO, and 7 to 25% below PBEsol+U's in four oxides.", "The second strongest line, at 281 cm⁻¹, is 94% as strong as the strongest, so a small error could make them change places.", "The Born charges, as means over directions and each element's atoms, are 2.38 for Fe, 7.38 for Ta and −2.86 for O."]}, "run_times": {"this_property": ["r²SCAN+U finite-difference Γ-point phonons with their ground state (36 atoms, 32 k-points, spin-polarised): 47 min on 16 vCPUs (AMD EPYC).", "r²SCAN+U single point with Berry-phase polarisation, 31 runs (36 atoms, 72 k-points, spin-polarised): 2.9 to 13 min each on 16 vCPUs, summing to 2.8 h.", "HSE06 single point (36 atoms, 12 k-points, spin-polarised): 7.5 min on 16 vCPUs (AMD EPYC).", "HSE06 DFPT permittivity and Born charges with their ground state (36 atoms, 12 k-points, spin-polarised): 51 min on 32 vCPUs (Intel Xeon).", "PBEsol+U single point, 2 runs (36 atoms, 24 k-points, spin-polarised): 78 to 84 s each on 4 vCPUs (Intel Xeon).", "PBEsol+U single point (36 atoms, 90 k-points, spin-polarised): 20 s on 16 vCPUs (AMD EPYC).", "PBEsol+U search for the lowest filling of the orbitals (36 atoms, 12 k-points, spin-polarised, light settings): 3.4 min on 4 vCPUs (Intel Xeon).", "PBEsol+U single point with band energies, 2 runs (36 atoms, 90 k-points, spin-polarised): 86 s (bands at 29 k-points) and 2.4 min (bands at 56 k-points) on 16 vCPUs.", "PBEsol+U DFPT permittivity and Born charges with their ground state, 2 runs (36 atoms, spin-polarised): 6.1 min (12 k-points) and 16 min (32 k-points, 32-point k-mesh for the field's response in a reduced basis) on 16 vCPUs (Intel Xeon).", "Together these used 94 vCPU-hours."]}}